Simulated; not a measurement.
{"formula": "CsK2UF8", "space_group": "I4/mmm", "property": "orbital make-up of the electronic states", "method": {"name": "r²SCAN+U (U = 1 eV on uranium), with Löwdin's projections of the states", "program": "dft", "known_error": "We haven't tested it with a U on an f shell, and without a U another choice of orbitals often changes a share by 10 to 60% of itself, and typically moves a centre by 0.1 eV, or by 0.3 for an early metal's d and 0.7 for a metal's p."}, "notes": ["The DFT code projects the states on free atoms' orbitals, made orthogonal by Löwdin's method, and our own script averages over energy, so counts and shares are approximate.", "A shell's centre is the mean energy of the middle 80% of its filled states, over all its element's atoms, and its marks are the means around their 10% and 90% points. Its count includes its share of the bonds, so a formally empty shell has one too.", "What a shell has below the lowest energy that is counted, as in the 2s bands of N, O and F, is left out, so its count can be short.", "Energies are from the valence-band top, and states are counted down to −12 eV, or −17 for Cs 5p and K 3p. A shell may have gaps between its marks, so its centre is a mean and needn't be a level. Weight in a distant band can pull a mark far out, and the centre too.", "The U lowers the filled states of the shell that it acts on and raises the empty ones, so these figures depend on its size.", "In reality the 5f states of U are much changed by spin–orbit coupling and by correlation, which are left out, so their figures are only a rough guide.", "The shares of the highest filled and the lowest empty state are means over any states that are degenerate with them. Those within 0.3 eV can differ, since a flatter band nearby can outweigh that state.", "The rest of the states lies in shells that aren't named, such as most elements' outer s, or in no orbital, as between the atoms. Most metals' empty p shells aren't projected on, so their neighbours' counts and shares take in part of that weight.", "The empty d shell of Cs isn't projected on, so the other atoms' shares take in part of that weight.", "The d shell of U is wide enough to take in part of the neighbours' states, so its weight in the filled states can be too high.", "These states are calculated without spin–orbit coupling, which would split Cs 5p.", "The remaining notes are on the crystal's structure and ground state.", "The ground state's moments on uranium are the spins alone, without the orbital moments that spin–orbit coupling brings. The real moments on uranium, and their order, may be quite different, or they may vanish.", "In our tests on UO₂, CeO₂ and CeF₃, the gap in r²SCAN+U was about 1 to 3 eV too narrow (against the measured gaps in Chen and Kaltsoyannis, J. Phys. Chem. C 126, 11426, 2022; Lukens et al., Chemical Science, 2023; and Itoh et al., Journal of Luminescence, 2009).", "With spin–orbit coupling a gap in r²SCAN+U is usually too narrow, so it needn't be nearer the real one than the gap without.", "r²SCAN+U can choose the wrong magnetic order, or give one to a crystal that really has none."], "caution": "The crystal's structure or ground state is in some doubt; see the notes after the results.", "values": {"filled_shells": {"Cs 5p": {"electrons_per_atom": 5.9, "centre_eV": -6.27, "lower_mark_eV": -6.4, "upper_mark_eV": -4.3}, "K 3p": {"electrons_per_atom": 6.0, "centre_eV": -11.35, "lower_mark_eV": -11.4, "upper_mark_eV": -11.3}, "U 6d": {"electrons_per_atom": 1.3, "centre_eV": -4.54, "lower_mark_eV": -5.0, "upper_mark_eV": -4.3}, "U 5f": {"electrons_per_atom": 2.3, "centre_eV": -2.23, "lower_mark_eV": -4.0, "upper_mark_eV": 0.0}, "F 2p": {"electrons_per_atom": 5.5, "centre_eV": -3.29, "lower_mark_eV": -4.6, "upper_mark_eV": -2.3}}, "shares_within_0.3_eV_of_the_valence_band_top_percent": {"U 5f": 84, "F 2p": 14, "the rest": 2}, "shares_within_0.3_eV_of_the_conduction_band_bottom_percent": {"U 5f": 89, "F 2p": 9, "the rest": 2}, "shares_of_the_highest_filled_state_percent": {"U 5f": 84, "F 2p": 15, "the rest": 2}, "shares_of_the_lowest_empty_state_percent": {"U 5f": 88, "F 2p": 9, "the rest": 3}, "other_spins_edge_below_the_valence_band_top_eV": 2.09, "other_spins_edge_above_the_conduction_band_bottom_eV": 0.72, "top_and_bottom_have_opposite_spins": false}, "structure": {"cell": {"a": 6.329, "c": 11.152}, "sites": [["Cs", "2a", 0, 0, 0], ["K", "4d", 0, 0.5, 0.25], ["U", "2b", 0, 0, 0.5], ["F", "16m", 0.2004, 0.2004, 0.3855]], "relaxed_in": "r²SCAN+U (U = 1 eV on uranium)", "starting_structure": "a calculated one, made by putting other elements into a structure from the Materials Project or the Crystallography Open Database and relaxing it with the learned potential PET-OMat"}, "ground_state": {"method": "r²SCAN+U", "program": "dft", "energy_above_hull_meV_per_atom": 10, "magnetic_order": "ferromagnetic", "kind_of_order_is_decided_in_this_method": false}, "notes_on_the_results": {"notes": ["The highest energy at which Cs 5p holds most of the states is −6.27 eV, and the next band begins 1.45 eV above that. The highest energy at which K 3p holds most of the states is −11.27 eV, and the next band begins 4.75 eV above that.", "The remaining notes are on the crystal's structure and ground state.", "The magnetic order is undecided, since the lowest states are too close to rank with confidence.", "The electrons with a U may settle in several states, and this is the lowest that a search found in this cell."]}, "run_times": {"this_property": ["r²SCAN+U single point with density of states (12 atoms, 5×5×5 k-mesh, 10×10×10 k-mesh for the density of states, spin-polarised): 29 s on 16 vCPUs (Intel Xeon)."]}}